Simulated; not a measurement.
{"formula": "C3H10Cl5Hg2N", "space_group": "P-1", "property": "band gap", "method": {"name": "HSE06, without phonons or spin–orbit coupling, but for the values that name the coupling", "program": "dft", "known_error": "In our tests on crystals of molecules or rare-gas atoms, HSE06's gap was 2 to 4.6 eV narrower than our G₀W₀'s and 3.8 narrower than one measured band gap, though 0.3 above one edge of absorption."}, "notes": ["The change that spin–orbit coupling makes to the gap is from HSE06 made self-consistent with it.", "Coordinates of k are in the reciprocal axes of the conventional cell."], "values": {"band_gap_eV": 4.16, "gap_type": "indirect", "valence_top_at": "zone-boundary point k = (−0.5, 0.5, 0.5)", "conduction_bottom_at": "Γ", "least_direct_gap_eV": 4.25, "least_direct_gap_at": "Γ", "band_gap_with_spin_orbit_eV": 4.14, "least_direct_gap_with_spin_orbit_eV": 4.23}, "structure": {"cell": {"a": 6.063, "b": 9.892, "c": 10.626, "alpha": 94.87, "beta": 103.86, "gamma": 97.5}, "sites": [["N", "2i", 0.0671, 0.3495, 0.2172], ["H", "2i", 0.0467, 0.72, 0.7537], ["H", "2i", 0.0741, 0.7178, 0.9827], ["H", "2i", 0.0559, 0.4836, 0.7], ["H", "2i", 0.0808, 0.5528, 0.1728], ["H", "2i", 0.1422, 0.1901, 0.0977], ["H", "2i", 0.2011, 0.5458, 0.8663], ["H", "2i", 0.2218, 0.3593, 0.0604], ["H", "2i", 0.2629, 0.4058, 0.4113], ["H", "2i", 0.3531, 0.2713, 0.3222], ["H", "2i", 0.4107, 0.4444, 0.2888], ["Hg", "2i", 0.1834, 0.8658, 0.4252], ["Hg", "2i", 0.4298, 0.1064, 0.8417], ["C", "2i", 0.0355, 0.522, 0.7948], ["C", "2i", 0.0906, 0.2907, 0.0884], ["C", "2i", 0.2905, 0.3692, 0.3178], ["Cl", "2i", 0.0888, 0.9272, 0.2029], ["Cl", "2i", 0.1735, 0.6662, 0.5326], ["Cl", "2i", 0.3063, 0.1065, 0.5601], ["Cl", "2i", 0.4012, 0.8686, 0.8521], ["Cl", "2i", 0.4976, 0.3468, 0.871]], "relaxed_in": "r²SCAN+rVV10", "starting_structure": "a calculated one from the Materials Project"}, "ground_state": {"method": "r²SCAN+rVV10", "program": "dft", "energy_above_hull_meV_per_atom": 62, "band_gap_eV": 3.25, "band_gap_with_spin_orbit_eV": 3.22, "magnetic_order": "none"}, "run_times": {"this_property": ["HSE06 single point with band energies (42 atoms, 12 k-points, bands at 6 k-points): 25 s on 32 vCPUs (Intel Xeon).", "HSE06 single point with band energies (42 atoms, 8 k-points, bands at 1 k-point): 38 s on 16 vCPUs (Intel Xeon).", "HSE06+SOC single point with band energies (42 atoms, 8 k-points, bands at 1 k-point): 96 s on 32 vCPUs (Intel Xeon).", "Together these used 75 vCPU-minutes."]}}